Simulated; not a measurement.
{"series": "Ions by the loss of F from SiFₙ, in the gas", "what_changes": "the number of F ligands, n", "about": "These values are gathered from the members' own records, and the series may have further members that aren't given here. A pair of members is compared in the methods that have both. The methods disagree on it if two put it in opposite orders, each by more than any stated margin, and it's otherwise too close to tell if one is within that margin. Signs are counted likewise. A percentage is null where the mean size is within the margin. Agreement between methods doesn't show that they're right.", "quantities": [{"quantity": "the threshold at 0 K of dissociative attachment, with the electron on what is lost, in eV", "methods_and_checks": ["A threshold is the least energy that an electron has to bring for the parts at rest, with no barrier or resonance calculated, and a negative one means that the step gives out energy. Single points in PySCF, in a triple-zeta basis with diffuse functions (quadruple zeta for CCSD(T)), on ωB97X-D3(BJ) structures, with a shared spin–orbit shift and, unless the value is vertical, zero-point energy. A member may never have been made. Each ion has the lowest form that any start reached. Other isomers weren't searched for, and may lie lower. Thresholds of attachment aren't checked against measurements."], "members": [{"member": "e⁻ + SiF → Si + F⁻", "ωB97M-V": 2.8, "PBE0-D3(BJ)": 2.72, "r²SCAN-D4": 2.75, "B2GP-PLYP-D3(BJ)": 2.68, "CCSD(T)": 2.7}, {"member": "e⁻ + SiF2 → SiF + F⁻", "ωB97M-V": 3.33, "PBE0-D3(BJ)": 3.17, "r²SCAN-D4": 3.23, "B2GP-PLYP-D3(BJ)": 3.19, "CCSD(T)": 3.28}, {"member": "e⁻ + SiF3 → SiF2 + F⁻", "ωB97M-V": 0.94, "PBE0-D3(BJ)": 1.29, "r²SCAN-D4": 1.5, "B2GP-PLYP-D3(BJ)": 1.16, "CCSD(T)": 1.16}, {"member": "e⁻ + SiF4 → SiF3 + F⁻", "ωB97M-V": 3.68, "PBE0-D3(BJ)": 3.52, "r²SCAN-D4": 3.56, "B2GP-PLYP-D3(BJ)": 3.59, "CCSD(T)": 3.75}], "agreement": {"margin": 0.05, "all methods": {"on_each_member's_sign": {"agree": 4, "disagree": 0}, "on_each_pair's_order": {"agree": 6, "disagree": 0}}, "PBE0-D3(BJ) against ωB97M-V": {"on_each_member's_sign": {"agree": 4, "disagree": 0}, "on_each_pair's_order": {"agree": 6, "disagree": 0}, "mean_difference": -0.0125, "mean_absolute_difference_as_percent_of_the_mean_size": 7.0, "mean_absolute_difference_in_changes_between_members_as_percent_of_their_mean_size": 18.4}, "r²SCAN-D4 against ωB97M-V": {"on_each_member's_sign": {"agree": 4, "disagree": 0}, "on_each_pair's_order": {"agree": 6, "disagree": 0}, "mean_difference": 0.0725, "mean_absolute_difference_as_percent_of_the_mean_size": 7.7, "mean_absolute_difference_in_changes_between_members_as_percent_of_their_mean_size": 23.9}, "B2GP-PLYP-D3(BJ) against ωB97M-V": {"on_each_member's_sign": {"agree": 4, "disagree": 0}, "on_each_pair's_order": {"agree": 6, "disagree": 0}, "mean_difference": -0.0325, "mean_absolute_difference_as_percent_of_the_mean_size": 5.3, "mean_absolute_difference_in_changes_between_members_as_percent_of_their_mean_size": 12.7}, "CCSD(T) against ωB97M-V": {"on_each_member's_sign": {"agree": 4, "disagree": 0}, "on_each_pair's_order": {"agree": 6, "disagree": 0}, "mean_difference": 0.035, "mean_absolute_difference_as_percent_of_the_mean_size": 4.1, "mean_absolute_difference_in_changes_between_members_as_percent_of_their_mean_size": 12.3}}}, {"quantity": "the threshold at 0 K of dissociative ionisation, in eV", "methods_and_checks": ["A threshold is the least energy that an electron has to bring for the parts at rest, with no barrier or resonance calculated, and a negative one means that the step gives out energy. Single points in PySCF, in a triple-zeta basis with diffuse functions (quadruple zeta for CCSD(T)), on ωB97X-D3(BJ) structures, with a shared spin–orbit shift and, unless the value is vertical, zero-point energy. A member may never have been made. Each ion has the lowest form that any start reached. Other isomers weren't searched for, and may lie lower. The check that follows covers only the members that are marked as within it. On 16 measured thresholds of dissociative ionisation (of halomethanes, three hydrides and three carbonyls), ωB97M-V is off by a mean of 0.25 eV (2.1%), which passes the limit of 3% that was set beforehand, as do its trends."], "members": [{"member": "e⁻ + SiF → Si⁺ + F + 2 e⁻", "ωB97M-V": 14.03, "PBE0-D3(BJ)": 14.14, "r²SCAN-D4": 14.33, "B2GP-PLYP-D3(BJ)": 14.03, "CCSD(T)": 14.16}, {"member": "e⁻ + SiF2 → SiF⁺ + F + 2 e⁻", "ωB97M-V": 13.83, "PBE0-D3(BJ)": 13.92, "r²SCAN-D4": 14.08, "B2GP-PLYP-D3(BJ)": 13.88, "CCSD(T)": 13.98}, {"member": "e⁻ + SiF3 → SiF2⁺ + F + 2 e⁻", "ωB97M-V": 15.06, "PBE0-D3(BJ)": 15.12, "r²SCAN-D4": 15.23, "B2GP-PLYP-D3(BJ)": 15.15, "CCSD(T)": 15.27}, {"member": "e⁻ + SiF4 → SiF3⁺ + F + 2 e⁻", "ωB97M-V": 16.02, "PBE0-D3(BJ)": 15.98, "r²SCAN-D4": 16.09, "B2GP-PLYP-D3(BJ)": 16.06, "CCSD(T)": 16.17}], "agreement": {"margin": 0.05, "all methods": {"on_each_member's_sign": {"agree": 4, "disagree": 0}, "on_each_pair's_order": {"agree": 6, "disagree": 0}}, "PBE0-D3(BJ) against ωB97M-V": {"on_each_member's_sign": {"agree": 4, "disagree": 0}, "on_each_pair's_order": {"agree": 6, "disagree": 0}, "mean_difference": 0.055, "mean_absolute_difference_as_percent_of_the_mean_size": 0.5, "mean_absolute_difference_in_changes_between_members_as_percent_of_their_mean_size": 6.3}, "r²SCAN-D4 against ωB97M-V": {"on_each_member's_sign": {"agree": 4, "disagree": 0}, "on_each_pair's_order": {"agree": 6, "disagree": 0}, "mean_difference": 0.198, "mean_absolute_difference_as_percent_of_the_mean_size": 1.3, "mean_absolute_difference_in_changes_between_members_as_percent_of_their_mean_size": 10.1}, "B2GP-PLYP-D3(BJ) against ωB97M-V": {"on_each_member's_sign": {"agree": 4, "disagree": 0}, "on_each_pair's_order": {"agree": 6, "disagree": 0}, "mean_difference": 0.045, "mean_absolute_difference_as_percent_of_the_mean_size": 0.3, "mean_absolute_difference_in_changes_between_members_as_percent_of_their_mean_size": 3.7}, "CCSD(T) against ωB97M-V": {"on_each_member's_sign": {"agree": 4, "disagree": 0}, "on_each_pair's_order": {"agree": 6, "disagree": 0}, "mean_difference": 0.16, "mean_absolute_difference_as_percent_of_the_mean_size": 1.1, "mean_absolute_difference_in_changes_between_members_as_percent_of_their_mean_size": 3.2}}}, {"quantity": "the threshold at 0 K of dissociative attachment, with the electron on what remains, in eV", "methods_and_checks": ["A threshold is the least energy that an electron has to bring for the parts at rest, with no barrier or resonance calculated, and a negative one means that the step gives out energy. Single points in PySCF, in a triple-zeta basis with diffuse functions (quadruple zeta for CCSD(T)), on ωB97X-D3(BJ) structures, with a shared spin–orbit shift and, unless the value is vertical, zero-point energy. A member may never have been made. Each ion has the lowest form that any start reached. Other isomers weren't searched for, and may lie lower. Thresholds of attachment aren't checked against measurements."], "members": [{"member": "e⁻ + SiF → Si⁻ + F", "ωB97M-V": 4.85, "PBE0-D3(BJ)": 4.5, "r²SCAN-D4": 4.52, "B2GP-PLYP-D3(BJ)": 4.78, "CCSD(T)": 4.64}, {"member": "e⁻ + SiF2 → SiF⁻ + F", "ωB97M-V": 5.92, "PBE0-D3(BJ)": 5.44, "r²SCAN-D4": 5.49, "B2GP-PLYP-D3(BJ)": 5.78, "CCSD(T)": 5.79}, {"member": "e⁻ + SiF3 → SiF2⁻ + F", "ωB97M-V": 4.07, "PBE0-D3(BJ)": 4.05, "r²SCAN-D4": 4.29, "B2GP-PLYP-D3(BJ)": 4.24, "CCSD(T)": 4.25}, {"member": "e⁻ + SiF4 → SiF3⁻ + F", "ωB97M-V": 4.47, "PBE0-D3(BJ)": 4.45, "r²SCAN-D4": 4.68, "B2GP-PLYP-D3(BJ)": 4.64, "CCSD(T)": 4.71}], "agreement": {"margin": 0.05, "all methods": {"on_each_member's_sign": {"agree": 4, "disagree": 0}, "on_each_pair's_order": {"agree": 5, "disagree": 1}}, "PBE0-D3(BJ) against ωB97M-V": {"on_each_member's_sign": {"agree": 4, "disagree": 0}, "on_each_pair's_order": {"agree": 5, "disagree": 0, "too_close_to_tell": 1}, "mean_difference": -0.217, "mean_absolute_difference_as_percent_of_the_mean_size": 4.5, "mean_absolute_difference_in_changes_between_members_as_percent_of_their_mean_size": 28.8}, "r²SCAN-D4 against ωB97M-V": {"on_each_member's_sign": {"agree": 4, "disagree": 0}, "on_each_pair's_order": {"agree": 5, "disagree": 1}, "mean_difference": -0.0825, "mean_absolute_difference_as_percent_of_the_mean_size": 6.2, "mean_absolute_difference_in_changes_between_members_as_percent_of_their_mean_size": 42.0}, "B2GP-PLYP-D3(BJ) against ωB97M-V": {"on_each_member's_sign": {"agree": 4, "disagree": 0}, "on_each_pair's_order": {"agree": 6, "disagree": 0}, "mean_difference": 0.0325, "mean_absolute_difference_as_percent_of_the_mean_size": 2.8, "mean_absolute_difference_in_changes_between_members_as_percent_of_their_mean_size": 19.7}, "CCSD(T) against ωB97M-V": {"on_each_member's_sign": {"agree": 4, "disagree": 0}, "on_each_pair's_order": {"agree": 5, "disagree": 1}, "mean_difference": 0.02, "mean_absolute_difference_as_percent_of_the_mean_size": 3.9, "mean_absolute_difference_in_changes_between_members_as_percent_of_their_mean_size": 28.0}}}]}